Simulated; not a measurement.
{"formula": "MoSi2", "space_group": "P6_222", "property": "refractive index and optical absorption", "method": {"name": "r²SCAN by independent particles, moved to HSE06's gap, without excitons, local fields, phonons or spin–orbit coupling", "program": "dft", "known_error": "In our tests on 54 crystals with direct gaps over 1.2 eV, it missed the refractive index measured below the gap by 3% on average, while Abbe numbers were about a quarter too high, and absorption near the edge was often only half the measured."}, "notes": ["The remaining notes are on the crystal's structure and ground state.", "A real form can lie above another if it is made at high pressure or temperature. DFT can also misrank two forms, as r²SCAN puts rutile above anatase, and hcp Co above bcc.", "In an intermetallic compound, boride, carbide or silicide of a transition metal, the gap in r²SCAN can be too wide as well as too narrow."], "caution": "Some of these results are doubtful; see the notes after them.", "values": {"refractive_index_at_long_wavelengths": 4.77, "electronic_permittivity": 22.8, "refractive_index_at_589_nm": 6.18, "refractive_index_at_589_nm_by_polarisation": {"across c": 6.54, "along c": 5.39}, "birefringence_at_long_wavelengths": 0.222, "birefringence_at_589_nm": 1.153, "abbe_number": null, "onset_of_direct_absorption_at_1_per_μm_eV": 1.26, "onset_above_band_gap_eV": 0.72, "onset_of_direct_absorption_at_10_per_μm_eV": 1.65, "direct_absorption_at_589_nm_per_μm": 32, "efficiency_of_an_ideal_solar_cell_0.5_μm_thick_by_direct_absorption_percent": 9.1}, "measured": ["Measured on MoSi2 (C11b, I4/mmm): refractive index 2.52 (single crystal, at 281.8 nm, in the basal plane, ellipsometry).", "Measured on MoSi2 (C11b, I4/mmm): refractive index 4.778 (single crystal, at 1239.8 nm, in the basal plane, ellipsometry).", "Measured on MoSi2 (I4/mmm): refractive index 4.732 (along c).", "Measured on MoSi2 (C11b, I4/mmm): refractive index 5.212 (single crystal, at 1239.8 nm, along c, ellipsometry).", "Measured on MoSi2 (C11b, I4/mmm): refractive index 3.684 (single crystal, at 400 nm, in the basal plane, ellipsometry).", "Measured on MoSi2 (C11b, I4/mmm): refractive index 2.282 (single crystal, at 288.3 nm, along c, ellipsometry).", "Measured on MoSi2 (C11b, I4/mmm): refractive index 4.744 (single crystal, at 619.9 nm, in the basal plane, ellipsometry)."], "structure": {"cell": {"a": 4.584, "c": 6.577}, "sites": [["Mo", "3c", 0.5, 0, 0], ["Si", "6i", 0.1639, 0.3278, 0]], "relaxed_in": "r²SCAN", "starting_structure": "a calculated one from the Materials Project"}, "ground_state": {"method": "r²SCAN", "program": "dft", "energy_above_hull_meV_per_atom": 30, "magnetic_order": "none"}, "notes_on_the_results": {"notes": ["Every transition is moved up by 0.42 eV, which makes the least direct gap 1.11 eV, as in HSE06. The band gap in HSE06 is 0.54 eV, and without phonons nothing is absorbed between the two.", "The transition across r²SCAN's least direct gap, at L, is forbidden or nearly so: its Kane energy 2|p|²/m is under 0.01 eV. The first transition at that point whose mean Kane energy is 1 eV or more lies 1.14 eV higher.", "Some polarisation reaches 1 per μm at 1.25 eV, and at 1.35 eV all of them do, a spread of 0.10 eV. By axis, it is first reached at 1.25 eV across c and 1.35 eV along c.", "Up to 8 eV, the mean ε₂, smoothed, has peaks of 29 at 2.6 eV and 25 at 6.0 eV.", "Light of 589 nm lies above the direct gap, so the index there is the real part of a complex one, which we haven't tested and which can change fast with the wavelength. The mean index doesn't rise from 656 nm to 486, where it is 5.94 and 5.44, so it has no Abbe number.", "Sunlight (AM1.5G) offers 65.4 mA/cm² above the band gap of 0.54 eV, of which a film 500 nm thick on a mirror, with no reflection at its front, absorbs 37.6. With only the radiative loss of a perfect absorber with that gap, a film's efficiency would be 9.1%. That counts only direct absorption. With so indirect a gap a real film also absorbs with a phonon's help, as silicon does, and could be far more efficient.", "The onsets share the error of HSE06's gap. In our tests on 27 semiconductors to which it gave under 1 eV, HSE06 missed the measured gap by 0.2 eV on average.", "The remaining notes are on the crystal's structure and ground state.", "The crystal lies 30 meV per atom above another structure of this formula, a measured one (COD 1010282) in space group I4/mmm."]}, "run_times": {"this_property": ["HSE06 single point with band energies (9 atoms, 144 k-points, bands at 1 k-point): 34 s on 16 vCPUs (Intel Xeon).", "r²SCAN single point with independent-particle optics, 2 runs (9 atoms, 384 k-points): 10 s (1 k-point for the optics, 28 empty bands) and 4.3 min (42 empty bands) on 4 vCPUs.", "Together these used 27 vCPU-minutes."]}}